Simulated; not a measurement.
{"film": "amorphous In–Ga–Zn oxide (In:Ga:Zn = 3:1:2)", "defect": "one added H", "method": "Plane-wave PAW DFT in VASP 6.6.1, with the potentials In_d, Ga_d_GW, Zn, O and H, at 450 eV, in a periodic amorphous cell of about 72 metal atoms, made self-consistent at the one k-point (¼, ¼, ¼). Each run begins with a rough one in PBEsol, which in a charged cell gives a BRMIX warning, as it starts from neutral atoms. Every run is a single point at a structure that r²SCAN relaxed in our DFT code, in a cell that a learned potential had quenched. A defect's structure is a minimum from a search about one site. It needn't be the lowest there, nor its charge the stable one. The cell has one defect for about 100 O, and a uniform background cancels any charge. Its O are matched to the perfect film's by the least movement, which also names any vacant site, and a distance from the defect is from the nearest of that site and its H. The O K edge is the absorption of X-rays by one O's 1s electron, in the dipole approximation, as the mean of three polarisations. The cell is made self-consistent, without spin, with a whole 1s electron or half of one taken from that O and from the cell, in the meta-GGA r²SCAN or LAK. With that density held, the empty levels are found at four special k-points. A line's energy is its level, plus the cost in total energy of the whole hole in the same functional, plus one constant for each method, which puts crystalline ZnO's highest peak at 537.6 eV, the median of seven published spectra, which span 1.1 eV. Lines are Gaussians, 1 eV wide at half height, and there are no vibrations or excitations of a second electron. Everything is for 528 to 548 eV. The edge is where the cross-section first reaches 0.25 Mb, the mean energy is weighted by it, and a peak is a maximum that stands out by 3% of the highest. An initial-state shift is the depth of r²SCAN's 1s level with no hole, less the mean in the perfect cell. For that, the levels of the half of the atoms that lie furthest from the defect are aligned with the perfect cell's. The O is the hydroxyl's, or at a vacancy the one within 4 Å whose level the vacancy changes most, up or down. It's compared with the O at the same site of the perfect film. A film's spectrum would be the mean over all its O. The initial-state shifts aren't corrected for the charged defect's periodic images or background. In, Ga and Zn count as bonded to O within 2.65, 2.35 and 2.5 Å, and to H within 2.45, 2.2 and 2.25, and H to O within 1.3.", "film's_making": "The film is modelled by 7 cubic, periodic and stoichiometric cells of 168 atoms, with no surface and no hydrogen of their own. A learned potential cooled each from a melt, at 10 K/ps from 1,900 to 700 K, at no pressure. 1 more of this film's cells was dropped for beginning to crystallise. r²SCAN relaxed the cells to zero pressure, though a cube keeps a shear stress of about 1 GPa, and aged them: it put a vacancy (neutral, and +2) or a proton at each O, or a hydride beside each metal atom, relaxed, undid that and relaxed again, and kept any form that was over 0.04 eV lower with no O–O or metal–metal bond. A wider search can still find lower ones. A sputtered or ALD film isn't made so, and its structure may differ.", "known_errors": "At three sites in r²SCAN with a whole hole, a 3×3×3 mesh in place of the four k-points changed the cross-section by 1% on average, and moved the edge and peaks by at most 0.1 eV, though a faint peak can come or go. No larger cell was tried, and no second code has repeated a spectrum.", "lab_check": "Six measured peaks of crystalline β-Ga₂O₃, In₂O₃ and Mg(OH)₂ were compared with our nearest ones. On the scale that we had fixed beforehand, from the highest peaks of ZnO and MgO, r²SCAN's with a whole hole were 1.0 eV off on average, or 30% of the peaks' spacing, which misses our bar of 15%. That matched different peaks of MgO, so after seeing the spectra we set the scale here on ZnO alone. On it the miss is 0.5 eV (15%) with a whole hole in either functional, which is no fresh test. Half a hole does as well on the oxides, but gives no separate first peak in the hydroxide. The heights weren't checked, and we found no measured spectrum of a film like these or of a defect.", "series": "O K edges: added H atoms in amorphous In–Ga–Zn oxide (In:Ga:Zn = 3:1:2)", "cell": {"name": "cell 2, site 145", "atoms_with_no_defect": "In36 Ga12 Zn24 O96", "side_Å": 12.87, "film's_density_g/cm³": 6.19}, "charge": "+1", "hydrogen_is": "a hydroxyl", "atoms_within_4_Å_of_the_defect_or_described_below,_by_their_numbers_in_this_cell,_xyz_in_Å": "H 168: 0.00 0.00 0.00; O 127: -0.49 0.24 0.80; O 141: 0.95 1.88 -1.09; O 89: 1.95 -1.59 0.59; In 2: -0.82 2.45 0.17; In 24: 1.04 -0.74 2.28; In 8: -1.93 -1.64 0.97; O 76: -0.72 -2.86 -0.83; In 13: 1.19 0.46 -2.85; O 159: -2.77 -1.09 -1.05; O 112: -0.28 -2.47 2.08; In 12: 2.31 2.22 0.57; O 145: -2.07 2.14 -1.59; O 81: -0.73 -0.27 -3.32; Zn 53: 3.22 -0.93 -0.79; O 111: 2.21 1.10 2.41; O 98: 2.44 -1.08 -2.50; In 5: 0.77 -3.55 0.47; O 128: 0.74 3.35 1.50; O 136: -2.64 -0.44 2.63; In 9: -2.66 0.46 -2.61; O 90: 3.70 0.93 -0.36", "O": "atom 127", "is": "a hydroxyl's O", "neighbours_(and_how_many_O_each_metal_has)": "In at 2.32 Å (6 O), In at 2.34 Å (6 O), In at 2.36 Å (6 O); H at 0.972 Å", "from_the_defect_Å": 0.97, "in_the_perfect_film": "In at 2.13 Å (6 O), In at 2.15 Å (6 O), In at 2.18 Å (5 O)", "moved_from_there_Å": 0.21, "initial-state_shift_in_r²SCAN_eV": 1.24, "of_which_the_change_from_the_perfect_film_eV": 1.7, "absorption_in_the_perfect_film": {"cross-section_in_Mb_at_every_0.5_eV_from_528_eV": {"r²SCAN, whole hole": "0.00 0.00 0.00 0.00 0.03 0.14 0.34 0.55 0.70 0.78 0.85 0.75 0.58 0.62 0.71 0.68 0.67 0.66 0.62 0.58 0.62 0.72 0.78 0.69 0.54 0.44 0.38 0.35 0.33 0.30 0.27 0.25 0.24 0.23 0.25 0.25 0.28 0.30 0.32 0.34 0.36", "r²SCAN, half a hole": "0.00 0.00 0.01 0.03 0.11 0.24 0.40 0.54 0.62 0.78 0.91 0.84 0.75 0.77 0.77 0.79 0.82 0.79 0.70 0.68 0.77 0.92 1.00 0.90 0.74 0.60 0.50 0.46 0.41 0.36 0.33 0.30 0.27 0.27 0.28 0.29 0.31 0.33 0.35 0.36 0.38", "LAK, whole hole": "0.00 0.00 0.00 0.01 0.04 0.16 0.36 0.55 0.68 0.77 0.84 0.75 0.62 0.67 0.71 0.67 0.64 0.62 0.58 0.54 0.58 0.69 0.74 0.66 0.53 0.43 0.38 0.35 0.34 0.30 0.27 0.25 0.23 0.23 0.24 0.25 0.28 0.30 0.33 0.35 0.36"}, "peaks_in_eV_(and_Mb)": {"r²SCAN, whole hole": "533.0 (0.85), 535.1 (0.71), 539.0 (0.78)", "r²SCAN, half a hole": "533.0 (0.91), 536.0 (0.83), 538.9 (1.00)", "LAK, whole hole": "533.0 (0.84), 534.9 (0.71), 538.9 (0.74)"}, "edge_eV": {"r²SCAN, whole hole": 530.79, "r²SCAN, half a hole": 530.53, "LAK, whole hole": 530.74}, "mean_energy_eV": {"r²SCAN, whole hole": 537.8, "r²SCAN, half a hole": 537.87, "LAK, whole hole": 537.78}}, "absorption_with_the_defect": {"cross-section_in_Mb_at_every_0.5_eV_from_528_eV": {"r²SCAN, whole hole": "0.00 0.00 0.00 0.00 0.00 0.00 0.00 0.00 0.01 0.06 0.21 0.48 0.84 1.29 1.61 1.45 1.02 0.73 0.67 0.69 0.72 0.77 0.73 0.66 0.65 0.72 0.70 0.63 0.52 0.41 0.35 0.31 0.29 0.26 0.25 0.26 0.27 0.27 0.29 0.31 0.32", "r²SCAN, half a hole": "0.00 0.00 0.00 0.00 0.00 0.00 0.00 0.00 0.03 0.10 0.24 0.41 0.58 0.77 1.04 1.12 1.11 1.07 0.92 0.86 0.93 0.94 0.83 0.74 0.85 1.02 1.03 0.91 0.73 0.59 0.48 0.41 0.34 0.31 0.31 0.32 0.30 0.31 0.32 0.32 0.34", "LAK, whole hole": "0.00 0.00 0.00 0.00 0.00 0.00 0.00 0.00 0.02 0.07 0.20 0.49 0.90 1.41 1.67 1.39 0.94 0.68 0.65 0.69 0.71 0.74 0.70 0.64 0.59 0.65 0.67 0.62 0.55 0.43 0.35 0.31 0.29 0.26 0.24 0.25 0.26 0.26 0.27 0.30 0.31"}, "peaks_in_eV_(and_Mb)": {"r²SCAN, whole hole": "535.1 (1.62), 538.5 (0.77), 540.6 (0.73)", "r²SCAN, half a hole": "535.4 (1.12), 538.3 (0.96), 540.7 (1.05)", "LAK, whole hole": "535.0 (1.67), 538.5 (0.74), 540.8 (0.67)"}, "edge_eV": {"r²SCAN, whole hole": 533.08, "r²SCAN, half a hole": 533.03, "LAK, whole hole": 533.1}, "mean_energy_eV": {"r²SCAN, whole hole": 538.62, "r²SCAN, half a hole": 539.21, "LAK, whole hole": 538.56}}, "change_from_the_perfect_film_eV": {"edge": {"r²SCAN, whole hole": 2.3, "r²SCAN, half a hole": 2.5, "LAK, whole hole": 2.36}, "mean energy": {"r²SCAN, whole hole": 0.81, "r²SCAN, half a hole": 1.34, "LAK, whole hole": 0.78}}, "run_times": ["r²SCAN ground state, with core levels and field gradients, in VASP, 2 runs (168 to 169 atoms): 549 to 640 s each on 16 vCPUs (AMD EPYC).", "r²SCAN single point with a core hole, and its absorption at that density, in VASP, 2 runs (168 to 169 atoms): 1,948 to 2,363 s each on 16 vCPUs (Intel Xeon).", "r²SCAN single point with half a core hole, and its absorption at that density, in VASP, 2 runs (168 to 169 atoms): 2,343 to 3,898 s each on 16 vCPUs (AMD EPYC, Intel Xeon).", "LAK single point with a core hole, and its absorption at that density, in VASP, 2 runs (168 to 169 atoms): 1,890 to 4,057 s each on 16 vCPUs (Intel Xeon).", "LAK ground state, with core levels and field gradients, in VASP, 2 runs (168 to 169 atoms): 531 to 1,081 s each on 16 vCPUs (AMD EPYC)."]}